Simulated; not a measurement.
{"formula": "K2MnHfSe4", "space_group": "P2/m", "property": "band gap", "method": {"name": "HSE06, without phonons or spin–orbit coupling, but for the values that name the coupling", "program": "dft", "known_error": "In our tests on eight chalcogenides of divalent manganese, HSE06 missed the measured gap by 0.3 eV on average, and was about 1 eV too narrow in the one oxide."}, "notes": ["Whether the gap is direct is judged in the zone of the magnetic cell, which is twice as large as the crystal's primitive cell and folds its bands.", "That is with the moments along c, and is only an estimate, since a magnet's band edges may be other states in the two methods.", "The remaining notes are on the crystal's structure and ground state.", "r²SCAN+rVV10 can choose the wrong magnetic order, or give one to a crystal that really has none."], "structure": {"cell": {"a": 6.907, "b": 3.944, "c": 7.827, "beta": 107.26}, "sites": [["K", "1a", 0, 0, 0], ["K", "1e", 0.5, 0.5, 0], ["Mn", "1f", 0, 0.5, 0.5], ["Hf", "1g", 0.5, 0, 0.5], ["Se", "2m", 0.2368, 0, 0.6914], ["Se", "2n", 0.2755, 0.5, 0.3]], "relaxed_in": "r²SCAN+rVV10", "starting_structure": "a calculated one from the Alexandria database"}, "values": {"band_gap_eV": 1.36, "gap_type": "indirect", "least_direct_gap_eV": 1.44, "band_gap_with_spin_orbit_eV": 1.36}, "ground_state": {"method": "r²SCAN+rVV10", "program": "dft", "energy_above_hull_meV_per_atom": 22, "band_gap_eV": 0.72, "band_gap_with_spin_orbit_eV": 0.72, "magnetic_order": "antiferromagnetic"}, "notes_on_the_results": {"notes": ["Spin–orbit coupling doesn't change the gap in r²SCAN+rVV10 on this structure, and so is taken not to change HSE06's."]}, "run_times": {"this_property": ["HSE06 single point with band energies (16 atoms, 3×3×3 k-mesh, bands at 9 k-points, spin-polarised): 1.9 min on 16 vCPUs (Intel Xeon)."]}}